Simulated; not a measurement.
{"formula": "Fe6ZnGe6", "space_group": "P6/mmm", "property": "orbital make-up of the electronic states", "method": {"name": "r²SCAN, with Löwdin's projections of the states", "program": "our DFT code", "known_error": "In our tests on 61 crystals, our DFT code and VASP agreed within 0.05 eV on a centre and 1 point on a share nine times in ten, but another choice of orbitals often changes a share by 10 to 60% of itself, and typically moves a centre by 0.1 eV, or by 0.3 for an early metal's d and 0.7 for a metal's p."}, "notes": ["Our DFT code projects the states on free atoms' orbitals, made orthogonal by Löwdin's method, and our own script averages over energy, so counts and shares are approximate.", "A shell's centre is the mean energy of the middle 80% of its filled states, over all its element's atoms, and its marks are the means around their 10% and 90% points. Its count includes its share of the bonds, so a formally empty shell has one too.", "In our tests against measurement (in arXiv:1505.05245 and arXiv:2007.11150), r²SCAN put the d states of Zn and Cd 1.6 to 3.2 eV too high.", "Energies are from the Fermi level, and states are counted down to −12 eV, or −17 for Zn 3d, Ge 4s and Ge 4p. A shell may have gaps between its marks, so its centre is a mean and needn't be a level. Weight in a distant band can pull a mark far out, and the centre too.", "Densities of states are of both spins, and are converged to about 5%, except beside narrow peaks and in dips. Those at the Fermi level are averaged over about 0.1 eV, so beside a steep edge they take in its tail.", "The rest of the states lies in shells that aren't named, such as most elements' outer s, or in no orbital, as between the atoms. Most metals' empty p shells aren't projected on, so their neighbours' counts and shares take in part of that weight.", "The remaining notes are on the crystal's structure and ground state.", "r²SCAN puts the magnetic metals Cr, Fe and Co too low in energy beside many of their compounds, so one that has been made can seem unstable, most of all where that element is among its competing phases.", "r²SCAN can give a metal moments that are too large, or that the real one lacks, and can choose the wrong order."], "values": {"filled_shells": {"Fe 3d": {"electrons_per_atom": 6.8, "centre_eV": -2.94, "lower_mark_eV": -5.1, "upper_mark_eV": -1.0}, "Zn 3d": {"electrons_per_atom": 10.0, "centre_eV": -7.81, "lower_mark_eV": -8.1, "upper_mark_eV": -7.5}, "Ge 4s": {"electrons_per_atom": 1.5, "centre_eV": -9.21, "lower_mark_eV": -11.9, "upper_mark_eV": -3.9}, "Ge 4p": {"electrons_per_atom": 3.0, "centre_eV": -4.11, "lower_mark_eV": -8.4, "upper_mark_eV": -1.1}}, "states_at_the_fermi_level_per_eV_per_atom": 0.35, "mean_states_per_eV_per_atom_in_ranges_from_the_fermi_level": {"−1.5 to 0 eV": 0.57, "−0.3 to 0 eV": 0.44, "0 to 0.3 eV": 0.25, "0 to 1.5 eV": 0.72}, "shares_at_the_fermi_level_percent": {"Fe 3d": 63, "Ge 4p": 23, "Ge 4s": 4, "the rest": 9}, "states_at_the_fermi_level_per_eV_per_atom_of_its_element": {"Fe 3d": 0.48, "Zn 3d": 0.007, "Ge 4s": 0.032, "Ge 4p": 0.17}}, "structure": {"cell": {"a": 5.078, "c": 8.081}, "sites": [["Fe", "6i", 0.5, 0, 0.2497], ["Zn", "1a", 0, 0, 0], ["Ge", "2c", "1/3", "2/3", 0], ["Ge", "2d", "1/3", "2/3", 0.5], ["Ge", "2e", 0, 0, 0.3266]], "relaxed_in": "r²SCAN", "starting_structure": "a guess, made by putting other elements into another crystal's structure, and relaxing or resizing it with learned potentials"}, "ground_state": {"method": "r²SCAN", "program": "our DFT code", "energy_above_hull_meV_per_atom": 96, "magnetic_order": "antiferromagnetic"}, "notes_on_the_results": {"notes": ["Within 1.5 eV of the Fermi level the density of states, per eV and atom and averaged over about 0.1 eV, is highest (1.26) at +1.25 eV. Within 1.5 eV of the Fermi level it is lowest (0.23) at +0.15 eV."]}, "run_times": {"this_property": ["Our DFT code, r²SCAN single point with density of states (13 atoms, 320 k-points, 1,800-point k-mesh for the density of states, spin-polarised): 59 s on 16 vCPUs (AMD EPYC)."]}}